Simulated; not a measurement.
{"formula": "ScMgCu10", "space_group": "Pmmm", "property": "optical response and colour of a metal", "method": {"name": "r²SCAN", "program": "dft", "known_error": "In our tests on 21 metals, its reflectance near 633 nm missed the measured one by 4 percentage points in the median, but by 19 to 28 in copper, TiN and AuAl₂, and in an earlier test by 38 in VN."}, "notes": ["The spectrum is that of independent particles, without local fields or spin–orbit coupling. The free electrons' damping isn't calculated, but taken as 0.1 eV. The transitions between bands are smeared by 0.1 eV, and their lifetimes, which would smooth peaks and dips, are left out.", "A reflectance is a flat surface's at normal incidence, and the colour is that of its mirror reflection in daylight. They and ε are means over polarisations. The film is free-standing and has that mean ε, and the sunlight is AM1.5G. The sphere is far smaller than the wavelength, and a value for a range is a mean over photon energy.", "r²SCAN puts the filled d bands of Cu too high, so any transitions from them begin too low, in a true metal by some tenths of an eV.", "The lowest plasmon is taken as the first energy at which ε₁ rises through zero with an ε₂ under 2, or under 5 if that zero is sharp. The strongest peak of energy loss can lie far higher. Over 8 eV ε₁ often grazes zero, so the plasmon can be many eV wide, and another zero could have counted. Its energy hasn't been tested against measurement."], "values": {"unscreened_plasma_energy_of_free_electrons_eV": 5.74, "least_unscreened_plasma_energy_over_polarisations_eV": 4.75, "polarisation_of_plasmon_and_onset": "along a", "lowest_plasmon_eV": 9.06, "interband_onset_eV": null, "reflectance_percent": {"450 nm": 59, "550 nm": 64, "633 nm": 67, "650 nm": 67}, "permittivity_at_633_nm": {"ε1": -11, "ε2": 14}, "interband_ε2": {"0.5 eV": 108, "0.75 eV": 58, "1 eV": 37, "1.25 eV": 20, "1.5 eV": 12, "2 eV": 13, "3 eV": 9.2, "5 eV": 4.7}, "plasmonic_quality_−ε1/ε2_at_633_nm": 0.79, "colour_CIELAB": {"L*": 84, "a*": 1, "b*": 4, "C*": 4}, "sunlight_absorbed_by_an_opaque_piece_percent": 26, "daylight_through_a_10_nm_film_percent": 31, "width_of_hyperbolic_range_eV": 0.0, "absorption_of_a_small_sphere_in_water_um2_per_um3": {"400 to 700 nm": 21, "700 to 1350 nm": 3.2}, "mean_interband_ε2_from_800_to_2500_nm": 41}, "structure": {"cell": {"a": 4.051, "b": 4.832, "c": 8.35}, "sites": [["Sc", "1a", 0, 0, 0], ["Mg", "1g", 0, 0.5, 0.5], ["Cu", "1d", 0.5, 0, 0.5], ["Cu", "1f", 0.5, 0.5, 0], ["Cu", "2q", 0, 0, 0.3358], ["Cu", "2r", 0, 0.5, 0.1699], ["Cu", "4v", 0.5, 0.2477, 0.2482]], "relaxed_in": "r²SCAN", "starting_structure": "a calculated one from the Alexandria database"}, "ground_state": {"method": "r²SCAN", "program": "dft", "energy_above_hull_meV_per_atom": 47, "magnetic_order": "none"}, "notes_on_the_results": {"notes": ["The free electrons' plasma energy is 5.74 eV (6.8 along a, 4.8 along b and 5.5 along c). The plasmon is given for light polarised along a, where the crystal conducts best. That polarisation's ε₁ first rises through zero at 8.55 eV, but with an ε₂ of 2.0 that is too damped to count as a plasmon. With such a loss a zero counts only if its width is under a fifth of its energy, and this one's width is 5.45 eV. The lowest zero that is sharp, or has little loss, is the plasmon at 9.06 eV.", "For light polarised along a, the ε₂ of the transitions between bands is already over 1 at 0.3 eV, the lowest energy that is looked at, so no onset is given. A clear window, in which it stays under 1 just above the plasmon, is looked for only where the plasmon lies under 5 eV.", "At 633 nm, depending on the polarisation, it reflects 70% along a, 64% along b and 66% along c, a contrast of 5 points by the unrounded values.", "The absorption of a small sphere of it in water has no strong, clear peak between 0.5 and 5 eV, but rises to 98 μm² per μm³ by 5 eV. The sphere's plasmon needs ε₁ near −3.5 and a small ε₂."]}, "run_times": {"this_property": ["r²SCAN single point with independent-particle optics (12 atoms, 378 k-points, 189-point k-mesh for the optics, 166 bands, k·p interpolation between the k-points): 4.7 min on 4 vCPUs (Intel Xeon)."]}}